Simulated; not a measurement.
{"formula": "Pb3Bi2Te2Se4", "space_group": "R-3m", "property": "effective masses", "method": {"name": "r²SCAN+rVV10 without spin–orbit coupling or phonons, as the bare bands' conductivity masses, averaged over each edge's carriers at 300 K", "program": "The DFT code and BoltzTraP2 26.3.1", "known_error": "In our tests on two lead chalcogenides, of whose gaps spin–orbit coupling takes much, masses without it were about four times the measured ones or more."}, "notes": ["A carrier's mass is the harmonic mean over directions.", "The distance to the next band is the least at one k-point, among the states within 0.1 eV of the edge.", "Coordinates of k are in the reciprocal axes of the conventional cell.", "The remaining notes are on the crystal's structure and ground state.", "The ground state's two gaps alone don't show whether spin–orbit coupling has inverted the bands.", "Without spin–orbit coupling, the gap in r²SCAN+rVV10 of a compound of Pb, Bi or Po can be far wider than the real one, as it is in PbTe and Bi₂Te₃.", "With spin–orbit coupling a gap in r²SCAN+rVV10 is usually too narrow, unless the bands are inverted, so it needn't be nearer the real one than the gap without."], "caution": "Some of these results are doubtful; see the notes after them.", "values": {"electron_mass_mₑ": 0.16, "electron_masses_by_direction_mₑ": {"in the ab plane": 0.13, "along c": 0.3}, "electron_density_of_states_mass_mₑ": 0.16, "effective_density_of_conduction_states_at_300_K_per_cm3": 1.6e+18, "conduction_bottom_at": "zone-boundary point k = (0, 0, 1.5)", "distance_to_the_next_conduction_band_eV": 0.4, "hole_mass_mₑ": 0.2, "hole_masses_by_direction_mₑ": {"in the ab plane": 0.17, "along c": 0.32}, "hole_density_of_states_mass_mₑ": 0.19, "effective_density_of_valence_states_at_300_K_per_cm3": 2.1e+18, "valence_top_at": "zone-boundary point k = (0, 0, 1.5)", "distance_to_the_next_valence_band_eV": 0.34}, "structure": {"cell": {"a": 4.323, "c": 62.818}, "sites": [["Pb", "3a", 0, 0, 0], ["Pb", "6c", 0, 0, 0.2765], ["Bi", "6c", 0, 0, 0.4478], ["Te", "6c", 0, 0, 0.1912], ["Se", "6c", 0, 0, 0.085], ["Se", "6c", 0, 0, 0.3617]], "relaxed_in": "r²SCAN+rVV10", "starting_structure": "a calculated one, made by putting other elements into a structure from the Materials Project or the Crystallography Open Database and relaxing it with the learned potential PET-OMat"}, "ground_state": {"method": "r²SCAN+rVV10", "program": "dft", "energy_above_hull_meV_per_atom": 0, "magnetic_order": "none"}, "notes_on_the_results": {"notes": ["Spin–orbit coupling, which is left out, takes much of HSE06's gap, so the real masses may be far from these, and even several times lighter.", "With spin–orbit coupling HSE06 leaves little or no gap, so the real crystal may be a semimetal without these band edges."]}, "run_times": {"this_property": ["r²SCAN+rVV10 single point with band energies, 6 runs (11 atoms, 100 k-points): from 8 s (bands at 76 k-points) to 61 s (bands at 320 k-points) on 16 vCPUs, summing to 2.9 min.", "BoltzTraP2, band interpolation and Boltzmann transport (11 atoms, 4 bands, 401 irreducible k-points): 12 s on 4 vCPUs (Intel Xeon).", "Together these used 47 vCPU-minutes."]}}